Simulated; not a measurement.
{"formula": "Sc4Ru2Sn5", "space_group": "P2/m", "property": "Mössbauer parameters", "of": {"nucleus": "99Ru"}, "method": {"name": "r²SCAN", "program": "dft", "known_error": "In our tests its isomer shifts missed 11 measured ones by 0.06 mm/s on average, of a range of 1.9."}, "notes": ["The parameters are for atoms at rest. Velocities are for the γ ray of 89.4 keV. The coupling is eQVzz, for the excited level's tabulated quadrupole moment Q of +231 mb (Stone, IAEA, INDC(NDS)-0833, 2021).", "The isomer shift is against Ru metal, from the density at the nucleus by a straight line that is fitted to the measured shifts of 11 sites. Four of those are complex ions, which we calculated in salts of our own choice. We haven't compared this nucleus's calculated couplings with measured ones.", "Spin–orbit coupling is left out, which can move the gradients at and beside Sn. In our tests it moved some heavy elements' by next to nothing, and Bi's in Bi₂Se₃ by over half."], "caution": "Some of these results are doubtful; see the notes after them.", "values": {"sites": {"Ru": {"isomer_shift_mm_per_s": -0.19, "quadrupole_coupling_mm_per_s": 0.52, "Vzz_1e21_V_per_m2": 6.7, "asymmetry": 0.28, "Vzz_axis": "along b"}}}, "structure": {"cell": {"a": 7.601, "b": 3.297, "c": 9.369, "beta": 92.45}, "sites": [["Sc", "2m", 0.2978, 0, 0.5684], ["Sc", "2m", 0.2992, 0, 0.1505], ["Ru", "2n", 0.4138, 0.5, 0.3569], ["Sn", "1b", 0, 0.5, 0], ["Sn", "2n", 0.047, 0.5, 0.3385], ["Sn", "2n", 0.3615, 0.5, 0.8624]], "relaxed_in": "r²SCAN", "starting_structure": "a calculated one from the Alexandria database"}, "ground_state": {"method": "r²SCAN", "program": "dft", "energy_above_hull_meV_per_atom": 85, "magnetic_order": "none"}, "notes_on_the_results": {"notes": ["At Ru, a coarser mesh of k-points changes the quadrupole coupling by 0.03 mm/s.", "By Löwdin's projections, Ru's d orbitals hold 7.57 electrons, and dxy + dx²−y² − (dxz + dyz)/2 − dz² is +0.04, with z along the axis of Vzz. These counts move charge from anions to cations, so they compare only between sites with like neighbours, and to about 0.03 electron. A positive imbalance makes Vzz more positive, but uneven p orbitals, which aren't counted, often outweigh it."]}, "run_times": {"this_property": ["r²SCAN single point with electric field gradients, 2 runs (11 atoms): 13 s (360 k-points) and 24 s (780 k-points) on 16 vCPUs (AMD EPYC).", "r²SCAN single point (11 atoms, 360 k-points): 19 s on 16 vCPUs (AMD EPYC).", "Together these used 15 vCPU-minutes."]}}